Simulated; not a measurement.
{"formula": "Be2TeS", "space_group": "I-42d", "property": "band gap", "method": {"name": "HSE06, without phonons or spin–orbit coupling, but for the values that name the coupling", "program": "dft", "known_error": "In our tests on 150 semiconductors to which it gave 1 to 4 eV, HSE06 missed the measured gap by 0.3 eV on average, and was up to about 1 eV too narrow in ionic ones."}, "notes": ["The change that spin–orbit coupling makes to the gap is from HSE06 made self-consistent with it.", "In our tests on 16 gaps under 4 eV, HSE06 with the coupling was 0.2 eV narrower than measured on average, and it can be 1 eV narrower in an ionic crystal."], "values": {"band_gap_eV": 2.99, "gap_type": "direct", "valence_top_at": "Γ", "conduction_bottom_at": "Γ", "least_direct_gap_eV": 2.99, "band_gap_with_spin_orbit_eV": 2.85, "least_direct_gap_with_spin_orbit_eV": 2.85}, "structure": {"cell": {"a": 5.266, "c": 10.492}, "sites": [["Be", "8d", 0.2965, 0.25, 0.125], ["Te", "4a", 0, 0, 0], ["S", "4b", 0, 0, 0.5]], "relaxed_in": "r²SCAN", "starting_structure": "a calculated one from the Alexandria database"}, "ground_state": {"method": "r²SCAN", "program": "dft", "energy_above_hull_meV_per_atom": 72, "band_gap_eV": 2.62, "band_gap_with_spin_orbit_eV": 2.5, "magnetic_order": "none"}, "run_times": {"this_property": ["HSE06 single point with band energies (8 atoms, 75 k-points, bands at 2 k-points): 12 s on 16 vCPUs (AMD EPYC).", "HSE06 single point (8 atoms, 32 k-points): 5 s on 16 vCPUs (AMD EPYC).", "HSE06+SOC single point (8 atoms, 32 k-points): 14 s on 16 vCPUs (AMD EPYC).", "Together these used 8.3 vCPU-minutes."]}}